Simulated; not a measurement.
{"formula": "Na2Co2(C2O4)3·2H2O", "space_group": "P2_1/c", "property": "magnetic ground state among collinear orders", "method": {"name": "r²SCAN+U+rVV10 (U = 2.3 eV on Co)", "program": "dft", "known_error": "On oxides and halides with a U in our tests, it told rightly whether a magnet has a net moment or is an antiferromagnet in 158 of 184, missed measured ordered moments by 0.3 μB on average, and gave an order to 10 of 11 that really have none. Its competing phases and elements may have used any of our builds. Put on one zero, their energies agreed within 0.13 meV per atom in nine of ten, but about one magnetic run in fifty ended in another state."}, "notes": ["The moments are spins alone, and a site's is that within a sphere whose radius is about 0.4 of its atom's shortest bond.", "In our tests on oxides, the gap in r²SCAN with a U missed measured ones by 0.5 eV on average, and was about as often too wide as too narrow."], "caution": "Some of these results are doubtful; see the notes after them.", "structure": {"cell": {"a": 5.868, "b": 15.486, "c": 6.81, "beta": 99.61}, "sites": [["Na", "4e", 0.0371, 0.1834, 0.1875], ["Co", "4e", 0.2365, 0.1001, 0.7865], ["H", "4e", 0.3334, 0.026, 0.1409], ["H", "4e", 0.4661, 0.117, 0.1513], ["C", "4e", 0.002, 0.5369, 0.0766], ["C", "4e", 0.2918, 0.6503, 0.7116], ["C", "4e", 0.44, 0.7334, 0.7461], ["O", "4e", 0.0771, 0.6607, 0.672], ["O", "4e", 0.1089, 0.1041, 0.4816], ["O", "4e", 0.1145, 0.5251, 0.248], ["O", "4e", 0.3238, 0.0857, 0.0919], ["O", "4e", 0.3484, 0.2246, 0.7639], ["O", "4e", 0.3437, 0.6983, 0.2826], ["O", "4e", 0.4015, 0.5801, 0.726]], "relaxed_in": "r²SCAN+U+rVV10 (U = 2.3 eV on Co)", "starting_structure": "a measured one from the Crystallography Open Database"}, "values": {"magnetic_order": "antiferromagnetic", "kind_of_order_is_decided_in_this_method": true, "net_moment_μB_per_formula_unit": 0.0, "site_moments_μB": {"Co": [2.62, -2.62]}, "list_of_orders": [{"order": "the ground state's order (spins opposed in all of the Co–Co pairs at 4.96 Å, none at 5.34 Å, all at 5.38 Å and half at 5.76 Å)", "energy_meV_per_magnetic_atom": -4.1}, {"order": "spins opposed in none of the Co–Co pairs at 4.96 Å, all at 5.34 Å, all at 5.38 Å and none at 5.76 Å", "energy_meV_per_magnetic_atom": -4.1}, {"order": "spins opposed in none of the Co–Co pairs at 4.96 Å, all at 5.34 Å, all at 5.38 Å and all at 5.76 Å", "energy_meV_per_magnetic_atom": -4.1}, {"order": "spins opposed in all of the Co–Co pairs at 4.96 Å, all at 5.34 Å, all at 5.38 Å and all at 5.76 Å", "energy_meV_per_magnetic_atom": -3.7}, {"order": "parallel spins", "energy_meV_per_magnetic_atom": 0}]}, "ground_state": {"method": "r²SCAN+U+rVV10", "program": "dft", "energy_above_hull_meV_per_atom": 76}, "notes_on_the_results": {"notes": ["By their coarse meshes of k-points, the list's energies can be several meV off.", "Spins are opposed in all of the Co–Co pairs at 4.96 Å and in none at 5.34 Å. The spins form (101) layers 2.0 Å apart, two up and two down.", "This is the lowest state found from 14 collinear starts. The list's distances and energies, per Co, are from rougher runs with fewer k-points, on the structure relaxed from parallel spins. With the full k-points, and relaxed only where that promised a gain, this state lies 4.1 meV per Co below parallel spins. Relaxing this order promised next to no gain, so its structure is the one to which the parallel start relaxed. The list leaves out further states, from −3.7 up.", "The electrons with a U may settle in several states, and this is the lowest that a search found in this cell."]}}